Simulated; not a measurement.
{"formula": "Ca2LaN2", "space_group": "R-3m", "property": "one free layer's structure and bands, and the energy to peel it off the crystal", "method": {"name": "r²SCAN+rVV10", "program": "dft", "known_error": "In our tests its exfoliation energies lay within the wide scatter of measurements for three crystals and 35% under the one measurement for a fourth, and of gapless layers only graphene has been compared, whose work function it put 0.3 eV too low."}, "notes": ["Those differ slightly, which adds to the error of any difference between the runs, and can by itself fail a check.", "The layer's values leave out spin–orbit coupling.", "The layer was relaxed with about 14 Å of vacuum between its images, keeping its symmetry, and wasn't tested for distortions or unstable vibrations. Its cell is converged to about 0.3% by its stress, with any steps made between relaxations in fixed cells.", "The space group and the ground state are the bulk crystal's, as are the sizes of the errors in the later notes, though their warnings about the method hold for the layer too."], "caution": "Some of these results are doubtful; see the notes after them.", "values": {"exfoliation_energy_meV_per_Å2": 73.6, "exfoliation_energy_meV_per_atom": 171, "exfoliation_energy_from_a_better_stacking_meV_per_Å2": 74.5, "layer_band_gap_eV": 0.0, "layer_states_at_fermi_level_per_eV_per_atom": 0.51, "layer_work_function_eV": 3.72, "layer_magnetic_order": "none", "layer_thickness_between_outermost_nuclei_Å": 5.54, "layer_strain_when_freed_percent": 0.0, "layer_spacing_in_the_crystal_Å": 9.48, "shortest_contact_between_layers_Å": 4.46}, "structure": {"free_layer": {"layer_group_in_its_standard_setting": "p-3m1", "cell": {"a": 3.663, "b": 3.663, "gamma": 120.0}, "columns": ["element", "x", "y", "height_Å"], "atoms": [["Ca", 0.3333, 0.6667, -2.769], ["Ca", 0.6667, 0.3333, 2.769], ["La", 0.0, 0.0, 0.0], ["N", 0.6667, 0.3333, -1.569], ["N", 0.3333, 0.6667, 1.569]], "relaxed_in": "r²SCAN+rVV10"}, "bulk_crystal": {"cell": {"a": 3.663, "c": 28.447}, "sites": [["Ca", "6c", 0, 0, 0.2357], ["La", "3a", 0, 0, 0], ["N", "6c", 0, 0, 0.3877]], "relaxed_in": "r²SCAN+rVV10", "starting_structure": "a calculated one from the Alexandria database"}}, "ground_state": {"method": "r²SCAN+rVV10", "program": "dft", "energy_above_hull_meV_per_atom": 24, "magnetic_order": "none"}, "notes_on_the_results": {"notes": ["By an estimate from runs of rigid layers, the crystal would gain 1.0 meV/Å² by sliding its layers to another stacking.", "The shortest contact between the crystal's layers is Ca–Ca, which may be partly a chemical bond, unlike those in the van der Waals crystals of our tests."]}, "run_times": {"this_property": ["r²SCAN+rVV10 single point, 3 runs (5 atoms, 1,575 k-points): 23 to 47 s each on 4 vCPUs (AMD EPYC), summing to 1.7 min.", "r²SCAN+rVV10 single point (5 atoms, 1,575 k-points): 20 s on 16 vCPUs (AMD EPYC).", "r²SCAN+rVV10 single point, 4 runs (5 atoms, 225 k-points, cell with vacuum): from 13 s to 49 s (spin-polarised) on 4 vCPUs (AMD EPYC), summing to 2.0 min.", "r²SCAN+rVV10 relaxation in a fixed cell (5 atoms, 225 k-points, cell with vacuum, 5 steps): 22 s on 16 vCPUs (AMD EPYC).", "r²SCAN+rVV10 single point with band energies (5 atoms, 225 k-points, bands at 115 k-points, cell with vacuum): 13 s on 16 vCPUs (AMD EPYC).", "Together these used 30 vCPU-minutes."]}}